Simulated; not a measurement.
{"formula": "Cu2GeS3", "space_group": "Cc", "property": "point defect", "of": {"defect": "Mg on Cu's site", "site": ["Cu", "4a", 0, 0.0848, 0]}, "method": {"name": "HSE06 supercell at one k-point, with the atoms held where r²SCAN left them after a search in PBEsol, and corrected for its size", "program": "VASP 6.6.1, with our DFT code for the band gap and the permittivities, and pydefect 0.10.1 for the correction", "known_error": "Twenty donors' levels were 0.13 eV from measured ones on average, but the eight deeper than 0.1 eV were 0.3 off and the worst 1.2."}, "notes": ["Only the nearest neighbours are listed, so longer bonds may be left out.", "The remaining notes are on the crystal's structure and ground state.", "r²SCAN puts Cu's and Ag's filled d levels too high, so such a compound's gap is typically 0.6 to 1.1 eV too narrow, and can close."], "caution": "Some of these results are doubtful; see the notes after them.", "values": {"host_band_gap_eV": 1.19, "stable_charges": [1, 0], "further_charges_may_be_stable": true, "transition_levels": [{"charges": "+1/0", "above_valence_band_eV": null, "below_conduction_band_eV": null}]}, "structure": {"cell": {"a": 6.423, "b": 11.211, "c": 6.443, "beta": 109.05}, "sites": [["Cu", "4a", 0, 0.0848, 0], ["Cu", "4a", 0.0043, 0.2521, 0.4993], ["Ge", "4a", 0.02, 0.4126, 0.0186], ["S", "4a", 0.3796, 0.0824, 0.1328], ["S", "4a", 0.3807, 0.2471, 0.6259], ["S", "4a", 0.384, 0.4155, 0.1243]], "relaxed_in": "r²SCAN", "starting_structure": "a calculated one from the Materials Project"}, "ground_state": {"method": "r²SCAN", "program": "our DFT code", "energy_above_hull_meV_per_atom": 9, "magnetic_order": "none"}, "notes_on_the_results": {"notes": ["Charges from +1 to −1 were calculated, in a supercell of 48 atoms whose images lie 9.8 Å apart. There, at one mean-value k-point, away from Γ, VASP relaxed nine defect structures with PBEsol, and then, with r²SCAN, the best at each charge that the defect held. A relaxation stops, often at its first step in the second functional, once it is predicted to gain under 4 meV more in the first or 8 meV in the second, and that gain is counted. One that runs out of steps may have up to 50 meV left. The size correction (after Kumagai and Oba) uses a static permittivity of 10.9 to 13.5 by axis, from our DFT code's perturbation theory with r²SCAN. That functional gives this crystal a direct gap of only 0.43 eV, so the permittivity is a rough one, from a coarse k-mesh that avoids the points of high symmetry. Of two sites it is on the one that is lowest at a charge of +1, by 0.02 eV in PBEsol. Its other charges were started only there, and on another site its levels may differ.", "VASP then ran HSE06 on three of the defect's structures and on the perfect cell, with the atoms held. Those are the states that were stable in r²SCAN or might become so, and the hybrid hasn't tested any other charge. The valence-band top is the perfect cell's highest level, moved by r²SCAN's step from its k-point to the true top, and the gap of 1.2 eV is HSE06's by our DFT code.", "As the Fermi level rises through the gap, the defect's charge goes from +1 to 0. (+1/0) isn't settled: at a charge of 0, the search for a trapped electron found only one that has at most a quarter of its orbital on any one atom, and whose depth this method can't give. It isn't known whether the defect can turn negative.", "Counting from the valence-band top, the study from r²SCAN's energies, in the same gap, has (+1/0) not settled.", "At a charge of +1, it has 4 S at 2.39 to 2.45 Å, where Cu had 4 S at 2.28 to 2.31 Å.", "In HSE06 some of the charge is in a band at a charge of 0, so that state is left out.", "These further numbers aren't settled. A state at a charge of 0 isn't counted, since some of the charge is in a band. If it is counted, then by HSE06's own states, at +1, 0 and −1, (+1/0) lies 0.23 eV inside the conduction band. The energy of an electron in a wide orbital depends on the cell. At its one k-point, the perfect crystal's lowest empty level lies 0.52 eV above the conduction-band bottom, and the electron gains up to 0.15 eV by exchange with itself."]}, "run_times": {"this_property": ["Our DFT code, r²SCAN single point (12 atoms, 36 k-points): 11 s on 4 vCPUs (AMD EPYC).", "Our DFT code, HSE06 single point with band energies (12 atoms, 80 k-points, bands at 3 k-points): 2.4 min on 16 vCPUs (AMD EPYC).", "Our DFT code, r²SCAN single point with band energies (12 atoms, 100 k-points, bands at 4 k-points): 19 s on 4 vCPUs (AMD EPYC).", "Our DFT code, r²SCAN DFPT permittivity and Born charges with their ground state (12 atoms, 36 k-points): 2.9 min on 16 vCPUs (AMD EPYC).", "Our DFT code, r²SCAN DFPT Γ-point phonons with their ground state (12 atoms, 36 k-points): 16 min on 16 vCPUs (AMD EPYC).", "pydefect, finite-size charge corrections, 14 runs: 2 to 4 s each on 4 vCPUs (AMD EPYC), summing to 41 s.", "Its runs, timed or not, include those on the perfect crystal, and the semilocal search for the defect's structures."]}}